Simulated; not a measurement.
{"formula": "Lu0.75Bi0.25VO4", "space_group": "I4_1/amd", "property": "random alloy", "of": {"alloy": "Lu1-xBixVO4", "x": 0.25}, "method": {"name": "r²SCAN on a special quasirandom cell of 96 atoms, at 0 K and without the entropy of mixing; the gap is HSE06's without spin–orbit coupling, self-consistent on one k-point, plus what a dense mesh adds in the end members, and with degenerate band edges averaged", "program": "The DFT code, and icet 4.0 for the arrangement"}, "notes": ["In our tests two codes' mixing energies differed by up to 1.3 meV per atom, which here would be 0.04 eV in the interaction parameter.", "The cell holds only 4 Bi atoms, so it is a rough stand-in for a random alloy.", "The distances are means over each shared site's 8 nearest atoms.", "The formation energy is relative to rhombohedral Bi, hcp Lu (ferromagnetic in r²SCAN, unlike the real metal; the moments lower that metal by about 25 meV per Lu atom), bcc V and O₂ molecules.", "Coordinates of k are in the reciprocal axes of the conventional cell."], "caution": "Some of these results are doubtful; see the notes after them.", "structure": {"origin_choice": 2, "cell": {"a": 7.088, "c": 6.273}, "sites": [[{"Lu": 0.75, "Bi": 0.25}, "4a", 0, 0.75, 0.125], ["V", "4b", 0, 0.25, 0.375], ["O", "16h", 0, 0.0646, 0.2011]], "relaxed_in": "r²SCAN", "starting_structure": "one between the relaxed LuVO4 and BiVO4, both begun in the structure of LuVO4, which is a measured one from the Crystallography Open Database"}, "values": {"band_gap_eV": 4.07, "band_gap_with_spin_orbit_eV": 4.03, "gap_type": null, "bowing_at_this_x_eV": null, "end_members_gaps_in_this_structure_eV": {"LuVO4": 4.48, "BiVO4": 3.75}, "mixing_energy_meV_per_atom": 4.9, "interaction_parameter_eV_per_shared_site": 0.157, "formation_energy_eV_per_atom": -2.96, "density_g_per_cm3": 6.29, "volume_Å3_per_atom": 13.13, "volume_above_vegards_law_percent": 0.0, "mean_nearest_neighbour_distances_Å": {"Lu–O": 2.33, "Bi–O": 2.42}}, "ground_state": {"method": "r²SCAN", "program": "dft", "energy_above_hull_meV_per_atom": 5}, "notes_on_the_results": {"notes": ["The valence top has only 18% of its weight near k = (0, 0, 0.67), unlike an end member's, so the gap counts as neither direct nor indirect. It may be narrower in a larger cell.", "The gap with spin–orbit coupling is HSE06's, less the 0.04 eV that the coupling takes from r²SCAN's gap in this cell.", "The bowing has no value, since a band edge is unlike the end members'. Taken as they stand, the gaps would give 2.95 eV.", "That figure is of the gap from near k = (0, 0, 0.67) to Γ, which is 4.76 eV in LuVO4 and 4.23 in BiVO4.", "The structure is the supercell's average, in LuVO4's symmetry, and the atoms lie up to 0.11 Å from its sites. A learned potential took the relaxation's first steps, and DFT finished it."], "on_the_method": {"known_error": "In our tests on 35 oxides of early transition metals to which it gave over 4 eV, HSE06's gap was always wider than the measured one, mostly an edge of absorption, by 1.0 eV on average."}}, "run_times": {"this_property": ["r²SCAN single point, 2 runs (12 atoms): 7 s (4×4×4 k-mesh, spin-polarised) and 7 s (256 k-points) on 4 vCPUs.", "r²SCAN relaxation (12 atoms, 4×4×4 k-mesh, 5 steps): 8 s on 4 vCPUs (AMD EPYC 9R45).", "r²SCAN single point with band energies, 2 runs (12 atoms, 4×4×4 k-mesh): 4 s (bands at 4 k-points) and 6 s (bands at 60 k-points) on 4 vCPUs (AMD EPYC).", "The learned potential PET-OMat, first guess at the structure, which DFT may not use (12 atoms): 10 s on 4 vCPUs (AMD EPYC).", "r²SCAN single point, 5 runs (12 atoms): from 6 s (4×4×4 k-mesh) to 9 s (6×6×6 k-mesh) on 4 vCPUs (AMD EPYC), summing to 38 s.", "r²SCAN relaxation, 3 runs (12 atoms): from 8 s (32 k-points, 2 steps) to 11 s (45 k-points, 7 steps) on 4 vCPUs (AMD EPYC), summing to 29 s.", "r²SCAN relaxation (96 atoms, 2×2×2 k-mesh, 4 steps): 66 s on 16 vCPUs (AMD EPYC).", "r²SCAN single point with band energies, 5 runs (12 atoms): from 5 s (2×2×2 k-mesh, bands at 2 k-points) to 11 s (4×4×4 k-mesh, bands at 61 k-points) on 4 vCPUs (AMD EPYC), summing to 40 s.", "r²SCAN single point with band energies (96 atoms, 1 k-point, bands at 2 k-points): 18 s on 16 vCPUs (AMD EPYC).", "The learned potential PET-MAD, relaxations of the shaken end members, with the choice of their supercell (96 atoms): 59 s on 4 vCPUs (AMD EPYC).", "HSE06 single point with band energies, 4 runs (12 atoms, bands at 2 k-points): from 11 s (32 k-points) to 14 s (2×2×2 k-mesh) on 16 vCPUs (AMD EPYC), summing to 52 s.", "icet and the learned potential PET-MAD, search for a special quasirandom structure, and its relaxation to start DFT from (96 atoms): 36 s on 4 vCPUs (AMD EPYC).", "r²SCAN+SOC single point with band energies, 2 runs (12 atoms, 2×2×2 k-mesh, bands at 2 k-points): 9 to 10 s each on 4 vCPUs (AMD EPYC).", "r²SCAN+SOC single point with band energies (96 atoms, 1 k-point, bands at 2 k-points): 72 s on 16 vCPUs (AMD EPYC).", "HSE06 single point with unfolded bands (96 atoms, 1 k-point, bands at 2 k-points): 18 min on 16 vCPUs (AMD EPYC).", "Together these used 5.9 vCPU-hours.", "Its runs, timed or not, include those on its pure end members."]}}